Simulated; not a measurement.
{"formula": "Sr4Bi2O", "space_group": "P2_1/m", "property": "spin–orbit splittings at the band edges", "method": {"name": "r²SCAN with spin–orbit coupling", "program": "dft", "known_error": "In our tests on 11 semiconductors with no atom heavier than tellurium, r²SCAN's split-off energies were typically 5% under the measured ones (in Carrier and Wei, arXiv:cond-mat/0403409), while its gaps are usually too narrow, and its spin splittings have had only one test against measurement (Sakano et al., arXiv:1205.3005)."}, "notes": ["The bands, and so the gap, were made self-consistent with spin–orbit coupling, with no atom moved.", "The crystal has an inversion, which with time reversal keeps every level twofold, so no band's spins are split.", "The remaining notes are on the crystal's structure and ground state.", "The ground state's two gaps alone don't show whether spin–orbit coupling has inverted the bands.", "Without spin–orbit coupling, the gap in r²SCAN+rVV10 of a compound of Pb, Bi or Po can be far wider than the real one, as it is in PbTe and Bi₂Te₃.", "With spin–orbit coupling a gap in r²SCAN+rVV10 is usually too narrow, unless the bands are inverted, so it needn't be nearer the real one than the gap without."], "caution": "Some of these results are doubtful; see the notes after them.", "structure": {"cell": {"a": 7, "b": 7.338, "c": 9.875, "beta": 110.8}, "sites": [["Sr", "2e", 0.0744, 0.25, 0.3461], ["Sr", "2e", 0.1292, 0.25, 0.953], ["Sr", "4f", 0.4925, 0.5085, 0.7327], ["Bi", "2e", 0.6936, 0.25, 0.0342], ["Bi", "2e", 0.8046, 0.25, 0.5829], ["O", "2e", 0.2852, 0.25, 0.2097]], "relaxed_in": "r²SCAN+rVV10", "starting_structure": "a calculated one from the Alexandria database"}, "values": {"r²SCAN_gap_without_the_coupling_eV": 0.54, "r²SCAN_gap_with_the_coupling_eV": 0.17, "valence_top_at": "Γ", "conduction_bottom_at": "Γ", "valence_spin_splitting_meV": 0, "valence_spin_splitting_coefficient_α_eV_Å": 0, "conduction_spin_splitting_meV": 0, "conduction_spin_splitting_coefficient_α_eV_Å": 0}, "ground_state": {"method": "r²SCAN+rVV10", "program": "dft", "energy_above_hull_meV_per_atom": 85, "magnetic_order": "none"}, "notes_on_the_results": {"notes": ["In so narrow a gap the coupling may have inverted the bands, which this calculation doesn't check.", "Without the coupling, the valence edge at Γ has three levels within 464 meV. With it, the second pair of levels there lies 291 meV lower than the first, and the third 825 meV lower. The closest fit to one threefold level has a split-off energy of 585 meV. That doesn't count as a value, since levels so far apart may be unrelated, and fit by chance.", "Without the coupling, the conduction edge isn't a threefold level that lies clear of the other bands, so it gets no split-off energy.", "The remaining notes are on the crystal's structure and ground state.", "The crystal lies 85 meV per atom above another structure of this formula, one from the Materials Project in space group I4mm."]}, "run_times": {"this_property": ["r²SCAN single point (14 atoms, 24 k-points): 15 s on 4 vCPUs (AMD EPYC).", "r²SCAN single point (14 atoms, 90 k-points): 16 s on 16 vCPUs (AMD EPYC).", "r²SCAN single point with band energies (14 atoms, 60 k-points, bands at 101 k-points): 22 s on 16 vCPUs (AMD EPYC).", "r²SCAN single point with band energies (14 atoms, 60 k-points, bands at 5 k-points): 24 s on 4 vCPUs (AMD EPYC).", "r²SCAN+SOC single point with band energies (14 atoms, 30 k-points, with a search for the band edges over many further k-points): 31 s on 16 vCPUs (AMD EPYC).", "Together these used 21 vCPU-minutes."]}}